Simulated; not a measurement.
{"formula": "BeI2", "space_group": "I4_1/acd", "property": "relaxed structure and ground state", "method": {"name": "PBEsol", "program": "VASP 6.6.1", "in_general": "The crystal is relaxed with density functional theory in VASP, a plane-wave PAW code, using PBEsol, a GGA functional, with spin. DFT starts from a learned potential's guess (PET-MAD or PET-OMat) where that lies near the starting structure, and from the starting structure too where the guess goes far. A few collinear magnetic orders are tried wherever a moment survives, and the relaxation keeps the starting symmetry unless such an order lowers it. All this is at 0 K, for perfectly ordered crystals, without zero-point energy, spin–orbit coupling, a Hubbard U or long-range dispersion forces. VASP gives the energies, forces and stresses, and our own optimiser moves the atoms and the cell, with the stress corrected for the finite cutoff.", "caveats": ["Spin–orbit coupling, which is left out, may narrow this gap. In our tests on 207 iodides, pooled over methods from PBE and r²SCAN to hybrids and G₀W₀, it took 0.2 eV off the gap in the median, and up to 0.5."]}, "structure": {"origin_choice": 2, "cell": {"a": 12.415, "c": 21.068}, "sites": [["Be", "32g", 0.0888, 0.1257, 0.3115], ["I", "16d", 0, 0.25, 0.0087], ["I", "16e", 0.1948, 0, 0.25], ["I", "32g", 0.0349, 0.0258, 0.8756]], "relaxed_in": "PBEsol", "starting_structure": "a measured one from the Crystallography Open Database", "before_relaxation": {"space_group": "I4_1/acd", "origin_choice": 2, "cell": {"a": 12.19, "c": 21.325}, "sites": [["Be", "32g", 0.094, 0.127, 0.3118], ["I", "16d", 0, 0.25, 0.0073], ["I", "16e", 0.2057, 0, 0.25], ["I", "32g", 0.0277, 0.0202, 0.8757]]}}, "values": {"volume_Å3_per_atom": 33.82, "density_g_per_cm3": 4.3, "formation_energy_eV_per_atom": -0.553, "band_gap_eV": 3.95, "least_direct_gap_eV": 3.95, "magnetic_order": "none"}, "measured": ["Measured at an unlisted temperature: a = 12.190 Å and c = 21.325 Å (Zhurnal Neorganicheskoi Khimii 45, 1619, 2000; COD 1526855). The relaxed volume is 2.5% larger. In the measured cell, the relaxed fractional coordinates put every atom within 0.14 Å of its measured place."], "notes_on_the_results": {"notes": ["Relaxed BeI₂: space group I4_1/acd, 48 atoms in the primitive cell, 33.82 Å³ per atom, 4.30 g/cm³", "Neighbours: Be has 4 I (1 at 2.39, 2 at 2.41 and 1 at 2.42 Å) [BeI₄ tetrahedron, angles 102 to 113°]. I1 has 2 Be at 2.41 Å (104° apart). I2 has 2 Be at 2.42 Å (114° apart). I3 has 2 Be at 2.39 and 2.41 Å (104° apart). The shortest Be–Be distance is 3.79 Å.", "Formation energy: −0.553 eV per atom, from hcp Be (space group P6_3/mmc) and solid I₂ (space group Cmce).", "Magnetism: no moments survive from a start with parallel spins.", "Band gap (PBEsol): 3.95 eV, direct, at Γ. Spin–orbit coupling, which is left out, may narrow this gap. In our tests on 207 iodides, pooled over methods from PBE and r²SCAN to hybrids and G₀W₀, it took 0.2 eV off the gap in the median, and up to 0.5."]}, "run_times": {"this_calculation": ["The learned potential PET-MAD, first guess at the structure, which DFT may not use (48 atoms): 15 s on 4 vCPUs (AMD EPYC).", "VASP, PBEsol single point, 2 runs (48 atoms): 4.4 min (9 k-points, spin-polarised, light settings) and 8.0 min (16 k-points) on 32 vCPUs (AMD EPYC).", "The learned potential PET-OMat, finite-difference Hessian to precondition DFT's relaxation (48 atoms): 9 s on 4 vCPUs (AMD EPYC).", "VASP, PBEsol relaxation (48 atoms, 9 k-points, 5 steps): 31 min on 32 vCPUs (AMD EPYC).", "VASP, PBEsol single point with band energies (48 atoms, 2×2×2 k-mesh, bands at 21 k-points): 16 min on 32 vCPUs (AMD EPYC).", "Together these used 31 vCPU-hours."]}}